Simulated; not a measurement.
{"formula": "Pr3WO6(BO3)", "space_group": "P6_3", "property": "relaxed structure and formation energy", "method": {"name": "r²SCAN", "program": "our DFT code", "known_error": "On compounds of trivalent lanthanides with 4f in the core in our tests, it missed measured volumes by 1.5% and five formation enthalpies by 0.1 eV per atom on average. Its competing phases and elements may have used any of our builds. Put on one zero, their energies agreed within 0.13 meV per atom in nine of ten, but about one magnetic run in fifty ended in another state."}, "notes": ["A learned potential took the relaxation's first steps, and DFT finished it. No distortion of lower symmetry was looked for, except any that an order of spins or orbitals brings, so the crystal may be unstable against one.", "The values with spin–orbit coupling rest on a further run, with no atom moved. All the others leave it out. In our tests on six compounds, our DFT code and VASP differed by 0.01 eV per atom on average in the coupling's effect on the formation energy.", "The hull is built from a list of measured and predicted phases of these elements, in the same method. Most of those were relaxed by a learned potential and then loosely by DFT, which in a few left the potential's cell as it was.", "A label such as O1 counts that element's sites, in the structure's order.", "Our list of phases has no other structure of this formula, so none was compared.", "Pr is calculated as trivalent, with its 4f electrons held in the core, so their moment and levels are left out. Its PAW file is pslibrary's, regenerated with an added f projector that was set by agreement with VASP.", "Holding 4f in the core leaves false steps in formation energy from one lanthanide to the next. In our tests against measurement, and relative to La₂O₃, the sesquioxides in plain r²SCAN are bound too weakly by 0.4 eV for each Pr, 0.25 for Nd and 0.1 for Sm, and too strongly by up to 0.1 for Tb to Er and 0.2 for Tm. Gd's and Lu's, with 4f in the valence, are 0.15 and 0.2 too weak on that scale. The steps are smaller in alloys. The energy above the hull mostly cancels these steps. A frozen 4f shell overstates the lanthanides' contraction. In our r²SCAN tests against measured cells, insulators' volumes were typically 2% too large with Pr or Nd and 1 to 2% too small with Dy to Tm, against 0.5% too large with Y, La or Lu. Pr's filled 4f level can really lie above the anions' bands, and narrow the gap greatly. Pr₂O₃'s measured optical gap is 3.9 eV (quoted by Boust et al., arXiv:2110.00400), while in our test HSE06 gave 5.3 with Pr's 4f shell frozen.", "The gap in r²SCAN is usually too narrow, unless a real 4f level lies inside it.", "Its values with spin–orbit coupling are our DFT code's without it, plus the changes that VASP finds in r²SCAN, since our DFT code can't add it with our PAW files that hold 4f electrons in the core."], "structure": {"cell": {"a": 8.774, "c": 5.578}, "sites": [["Pr", "6c", 0.0842, 0.3592, 0], ["W", "2b", "1/3", "2/3", 0.459], ["B", "2a", 0, 0, 0.3431], ["O", "6c", 0.0449, 0.1741, 0.3508], ["O", "6c", 0.1402, 0.6213, 0.2352], ["O", "6c", 0.2013, 0.7285, 0.6604]], "relaxed_in": "r²SCAN", "before_relaxation": {"source": "a calculated one from the Materials Project", "space_group": "P6_3", "cell": {"a": 8.85, "c": 5.631}, "sites": [["Pr", "6c", 0.0818, 0.3572, 0], ["W", "2b", "1/3", "2/3", 0.4572], ["B", "2a", 0, 0, 0.337], ["O", "6c", 0.0469, 0.1744, 0.3448], ["O", "6c", 0.1369, 0.617, 0.2346], ["O", "6c", 0.2042, 0.7358, 0.6601]]}}, "values": {"formation_energy_eV_per_atom": -3.247, "energy_above_hull_meV_per_atom": 0, "band_gap_eV": 3.81, "gap_is_direct": false, "least_direct_gap_eV": 3.83, "density_g_per_cm3": 6.8, "volume_Å3_per_atom": 13.28, "magnetic_order_without_4f_moments": "none", "formation_energy_with_spin_orbit_eV_per_atom": -3.233, "band_gap_with_spin_orbit_eV": 3.75, "least_direct_gap_with_spin_orbit_eV": 3.76, "dimensions_of_bonding": 3, "is_polar": true, "nearest_neighbours_Å": {"B–O": 1.37, "W–O": 1.88, "Pr–O": 2.38}, "neighbours": {"Pr": "8 O at 2.38 to 2.64 Å [1 more O at 3.44 Å]", "W": "6 O (3 at 1.88 and 3 at 1.98 Å)", "B": "3 O at 1.37 Å", "O1": "1 B at 1.37 Å and 3 Pr (1 at 2.45, 1 at 2.58 and 1 at 2.64 Å)", "O2": "1 W at 1.98 Å and 3 Pr (1 at 2.47, 1 at 2.53 and 1 at 2.60 Å)", "O3": "1 W at 1.88 Å and 2 Pr at 2.38 and 2.40 Å"}, "shortest_distances_of_other_pairs_Å": {"Pr–W": 3.56, "Pr–Pr": 3.99}, "lowest_mixture_of_other_formulas": [{"formula": "Pr2WO6", "space_group": "C2/c", "share_of_atoms": 0.643, "formation_energy_eV_per_atom": -3.195, "structure_is_from": "the Materials Project"}, {"formula": "PrBO3", "space_group": "Pnma", "share_of_atoms": 0.357, "formation_energy_eV_per_atom": -3.277, "structure_is_from": "the Materials Project"}], "energy_above_that_mixture_meV_per_atom": -22}, "notes_on_the_results": {"notes": ["Through its 8 O, Pr shares edges with 4 Pr, 2 W and 1 B, and corners with 6 Pr, 1 W and 1 B. Through its 6 O, W shares edges with 6 Pr, and corners with 3 Pr. Through its 3 O, B shares edges with 3 Pr, and corners with 3 Pr.", "The formation energy is relative to double hcp Pr, bcc W, α-rhombohedral B and O₂ molecules.", "The relaxed crystal is itself among the listed phases, one from the Materials Project, and the Materials Project or the COD lists a sample in its space group.", "No moments survive from a start with parallel spins.", "The band gap is indirect, from M to Γ. The least direct gap lies at a point near k = (0, 0, 0.06). Here k is in the reciprocal axes of the conventional cell.", "In VASP's r²SCAN, the gap with spin–orbit coupling is 3.75 eV, against 3.82 eV without it."]}, "run_times": {"relaxation_and_ground_state": ["The learned potential PET-OMat, first guess at the structure, which DFT may not use (28 atoms): 7 s on 4 vCPUs (Intel Xeon).", "Our DFT code, r²SCAN single point (28 atoms, 36 k-points, spin-polarised): 31 s on 4 vCPUs (AMD EPYC).", "Our DFT code, r²SCAN single point (28 atoms, 175 k-points): 15 s on 16 vCPUs (AMD EPYC).", "Our DFT code, r²SCAN relaxation (28 atoms, 36 k-points, 7 steps): 18 s on 16 vCPUs (AMD EPYC).", "Our DFT code, r²SCAN single point with band energies, 2 runs (28 atoms, 36 k-points): 14 s (bands at 31 k-points) and 20 s (bands at 53 k-points) on 16 vCPUs (AMD EPYC).", "Our DFT code, r²SCAN single point with band energies (28 atoms, 36 k-points, bands at 6 k-points): 18 s on 4 vCPUs (AMD EPYC)."]}}